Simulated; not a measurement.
{"formula": "LaSc2S3", "space_group": "P-3m1", "property": "electric field gradients and quadrupole couplings", "method": {"name": "r²SCAN", "program": "dft", "known_error": "In our tests on 74 crystals, 83 quadrupole couplings of various elements lay typically 10% from the measured ones, and within 25% four times in five, though small ones can be far off."}, "notes": ["The gradients are for atoms at rest. Vzz is the tensor's principal value of largest size. A coupling is the size of eQVzz/h, for the isotope's tabulated quadrupole moment Q (Stone, IAEA, INDC(NDS)-0833, 2021). A site's number counts its element's sites in the structure's order."], "caution": "Some of these results are doubtful; see the notes after them.", "values": {"sites": {"La": {"Vzz_1e21_V_per_m2": -7.87, "asymmetry": 0.0, "isotope": "139La", "quadrupole_coupling_size_MHz": 39.2, "highest_NQR_line_MHz": 8.4}, "Sc": {"Vzz_1e21_V_per_m2": 0.05, "asymmetry": 0.0, "Vzz_axis": "along c", "isotope": "45Sc", "quadrupole_coupling_size_MHz": 0.277, "highest_NQR_line_MHz": 0.059}, "S1": {"Vzz_1e21_V_per_m2": -1.07, "asymmetry": 0.0, "isotope": "33S", "quadrupole_coupling_size_MHz": 1.8, "highest_NQR_line_MHz": 0.9}, "S2": {"Vzz_1e21_V_per_m2": 0.2, "asymmetry": 0.0, "isotope": "33S", "quadrupole_coupling_size_MHz": 0.34, "highest_NQR_line_MHz": 0.17}}}, "structure": {"cell": {"a": 3.785, "c": 9.709}, "sites": [["La", "1a", 0, 0, 0], ["Sc", "2d", "1/3", "2/3", 0.344], ["S", "1b", 0, 0, 0.5], ["S", "2d", "1/3", "2/3", 0.7997]], "relaxed_in": "r²SCAN", "starting_structure": "a calculated one from the Open Quantum Materials Database"}, "ground_state": {"method": "r²SCAN", "program": "dft", "energy_above_hull_meV_per_atom": 40, "magnetic_order": "none"}, "notes_on_the_results": {"notes": ["At La, S1 and S2, a coarser mesh of k-points may change the gradient by up to a quarter, or by 0.04 × 10²¹ V/m² where it is small."]}, "run_times": {"this_property": ["r²SCAN single point with electric field gradients (6 atoms, 3,888 k-points): 11 s on 16 vCPUs (AMD EPYC).", "r²SCAN single point with electric field gradients (6 atoms, 2,023 k-points): 15 s on 4 vCPUs (AMD EPYC).", "Together these used 3.9 vCPU-minutes."]}}